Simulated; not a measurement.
{"formula": "Rb2KCrBr6", "space_group": "P2_1/c", "property": "magnetic ground state among collinear orders", "method": {"name": "r²SCAN+U+rVV10 (U = 1 eV on Cr)", "program": "dft", "known_error": "On oxides and halides with a U in our tests, it told rightly whether a magnet has a net moment or is an antiferromagnet in 158 of 184, missed measured ordered moments by 0.3 μB on average, and gave an order to 10 of 11 that really have none. Its competing phases and elements may have used any of our builds. Put on one zero, their energies agreed within 0.13 meV per atom in nine of ten, but about one magnetic run in fifty ended in another state."}, "notes": ["The moments are spins alone, and a site's is that within a sphere whose radius is about 0.4 of its atom's shortest bond.", "In our tests on five chlorides and bromides, the gap in r²SCAN with a U was up to 1.5 eV too narrow."], "caution": "Some of these results are doubtful; see the notes after them.", "values": {"magnetic_order": "ferromagnetic", "kind_of_order_is_decided_in_this_method": false, "net_moment_μB_per_formula_unit": 3.0, "magnetisation_T": 0.11, "site_moments_μB": {"Cr": 2.9}, "list_of_orders": [{"order": "parallel spins", "energy_meV_per_magnetic_atom": 0}, {"order": "spins opposed in none of the Cr–Cr pairs at 7.57 Å and all at 7.78 Å", "energy_meV_per_magnetic_atom": 0.1}, {"order": "spins opposed in all of the Cr–Cr pairs at 7.57 Å and all at 7.78 Å", "energy_meV_per_magnetic_atom": 0.1}, {"order": "spins opposed in all of the Cr–Cr pairs at 7.57 Å and none at 7.78 Å", "energy_meV_per_magnetic_atom": 0.1}]}, "structure": {"cell": {"a": 7.571, "b": 7.95, "c": 13.378, "beta": 124.51}, "sites": [["Rb", "4e", 0.2764, 0.07, 0.753], ["K", "2a", 0, 0, 0], ["Cr", "2d", 0.5, 0, 0.5], ["Br", "4e", 0.201, 0.01, 0.2776], ["Br", "4e", 0.2615, 0.6695, 0.0384], ["Br", "4e", 0.3696, 0.2293, 0.0371]], "relaxed_in": "r²SCAN+U+rVV10 (U = 1 eV on Cr)", "starting_structure": "a calculated one from the Alexandria database"}, "ground_state": {"method": "r²SCAN+U+rVV10", "program": "dft", "energy_above_hull_meV_per_atom": 25}, "notes_on_the_results": {"notes": ["By their coarse meshes of k-points, the list's energies can be several meV off.", "The magnetic order is undecided, since the lowest states are too close to rank with confidence. One of them has opposed spins and no net moment, and the values are for another. The spins lie 7.6 Å or more apart and hardly couple, so they would be paramagnetic at all but the lowest temperatures.", "This is the lowest state found from seven collinear starts. The list's distances and energies, per Cr, are from rougher runs with fewer k-points, on the structure relaxed from parallel spins. With the full k-points, and relaxed only where that promised a gain, the best other state lies 0.1 meV per Cr higher. The gap depends on the order: in r²SCAN+U+rVV10 and on the same k-points, another state, with opposed spins and no net moment, has a gap that is 0.07 eV wider. The list leaves out further states, from +0.2 up."]}}